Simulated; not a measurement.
{"formula": "LaCu2Zn2", "space_group": "I4/mmm", "property": "electric field gradients and quadrupole couplings", "method": {"name": "r²SCAN", "program": "dft", "known_error": "In our tests on 74 crystals, 83 quadrupole couplings of various elements lay typically 10% from the measured ones, and within 25% four times in five, though small ones can be far off."}, "notes": ["The gradients are for atoms at rest. Vzz is the tensor's principal value of largest size. A coupling is the size of eQVzz/h, for the isotope's tabulated quadrupole moment Q (Stone, IAEA, INDC(NDS)-0833, 2021)."], "caution": "Some of these results are doubtful; see the notes after them.", "values": {"sites": {"La": {"Vzz_1e21_V_per_m2": 3.84, "asymmetry": 0.0, "isotope": "139La", "quadrupole_coupling_size_MHz": 19.1, "highest_NQR_line_MHz": 4.1}, "Cu": {"Vzz_1e21_V_per_m2": -2.83, "asymmetry": 0.0, "Vzz_axis": "along c (towards a neighbouring Cu)", "isotope": "63Cu", "quadrupole_coupling_size_MHz": 15.1, "highest_NQR_line_MHz": 7.54}, "Zn": {"Vzz_1e21_V_per_m2": -2.0, "asymmetry": 0.0, "isotope": "67Zn", "quadrupole_coupling_size_MHz": 5.9, "highest_NQR_line_MHz": 1.77}}}, "structure": {"cell": {"a": 4.089, "c": 10.825}, "sites": [["La", "2a", 0, 0, 0], ["Cu", "4e", 0, 0, 0.3847], ["Zn", "4d", 0, 0.5, 0.25]], "relaxed_in": "r²SCAN", "starting_structure": "a calculated one from the Alexandria database"}, "ground_state": {"method": "r²SCAN", "program": "dft", "energy_above_hull_meV_per_atom": 47, "magnetic_order": "none"}, "notes_on_the_results": {"notes": ["By Löwdin's projections, Cu's d orbitals hold 9.76 electrons, and dxy + dx²−y² − (dxz + dyz)/2 − dz² is −0.02, with z along the axis of Vzz. These counts move charge from anions to cations, so they compare only between sites with like neighbours, and to about 0.03 electron. A positive imbalance makes Vzz more positive, but uneven p orbitals, which aren't counted, often outweigh it.", "At La and Zn, a coarser mesh of k-points may change the gradient by up to a quarter, or by 0.04 × 10²¹ V/m² where it is small."]}, "run_times": {"this_property": ["r²SCAN single point with electric field gradients, 2 runs (5 atoms): 19 s (2,048 k-points) and 32 s (4,608 k-points) on 4 vCPUs (AMD EPYC).", "r²SCAN single point (5 atoms, 972 k-points): 12 s on 4 vCPUs (AMD EPYC).", "Together these used 4.2 vCPU-minutes."]}}